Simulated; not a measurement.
{"material": "Pm-3m TbMg(100) on P4/mmm TiAl(001)", "family": "joints between two conductors", "design": {"substrate": "TiAl", "film": "TbMg", "fit": 1}, "method": "One abrupt interface between two stoichiometric slabs in vacuum, at 0 K, with the film strained to the substrate. Indices are on the axes of each space group's standard setting. Each crystal was relaxed beforehand in r²SCAN+rVV10 in VASP. The learned potential PET-MAD ranked its faces and endings, and with D3 chose the arrangement, and but for magnetic metals and some other magnets set the film's thinning and inner displacements and each slab's far face, which DFT holds as they are. r²SCAN+rVV10 in our DFT code (PAW, 480 eV, dipole correction) relaxed up to 6 Å on each side of the interface, and the same atoms of each slab alone, for up to three pairs of endings. The values are those of the pair with the highest work of separation less the cost of its two cuts, which is the potential's less what the bare slabs gain in DFT.", "check_against_measurements": {"summary": "The works were compared with published values for 30 pairs. The 6 pairs of solid elements, whose values rest on estimated surface energies, were 0.27 J/m² off (root mean square), but the 24 of a metal on a carbide, nitride or boride, mostly measured as liquid drops and then raised by 28% (the median by which the solid metals' calculated surface energies exceed their liquids' measured surface tensions), were 1.3 J/m² too high on average, and their differences hardly beat predicting none (1.15 against 1.26 J/m²). The work functions of 41 faces, nearly all of elements, were 0.31 eV off, and 0.11 eV too low on average. Works between other compounds, and the distance, are unchecked. About a fifth of the library was added after this comparison: most of its magnets, ordered alloys and semimetals, every crystal of over 24 atoms, and those with Pr, Nd or a noble gas.", "properties": {"work of separation": {"bar": "missed, with an error in a change of 1.18 J/m², against a bar of 0.45 and 1.44 for predicting no change", "least_change_taken_as_resolved": "1.45 J/m²"}, "contact potential": {"bar": "missed, with an error in a change of 0.41 eV, against a bar of 0.30 and 0.82 for predicting no change", "least_change_taken_as_resolved": "0.45 eV"}}}, "known_limit": "Where our DFT code holds a lanthanide's 4f shell in the core, it uses pslibrary's PAW files with an added f projector. That projector was set by agreement with VASP, so a repeat in VASP isn't wholly independent.", "warnings": ["The 4f electrons of Tb are held in the core, as for a trivalent atom, by pslibrary's PAW files with an added f projector that was set by agreement with VASP.", "Nothing tests how far the two crystals would react in time, or whether this interface could be grown. Other faces, endings or oxygen contents can give very different values."], "substrate": {"formula": "TiAl", "space_group": "P4/mmm", "lattice_lengths_A": [2.806, 2.806, 4.061], "face": "(001)", "cells_in_the_ending": 1, "outer_planes_before_relaxing": "Ti, Al at 2.0 Å", "on_the_relaxed_bare_face": "each element's outermost atom lies at a depth of 0.0 Å for Ti and 1.9 Å for Al", "bare_work_function_eV": 4.7}, "film": {"formula": "TbMg", "space_group": "Pm-3m", "lattice_lengths_A": [3.788, 3.788, 3.788], "face": "(100)", "cells_in_the_ending": 1, "outer_planes_before_relaxing": "Tb, Mg at 1.9 Å", "on_the_relaxed_bare_face": "each element's outermost atom lies at a depth of 0.0 Å for Tb and 1.8 Å for Mg", "note": "The lattice lengths are the unstrained crystal's, and the bare levels the strained film's.", "bare_work_function_eV": 2.9}, "fit": "5 cells of TbMg(100) on 9 of TiAl(001), with [02-1] along [100], in 70.9 Å² and 94 atoms; the film is strained by −0.6% and −0.6% in the plane and +0.9% along its normal", "values": {"work_of_separation_J_per_m2": 2.61, "shortest_distance_across_A": 2.83, "contact_potential_eV": -1.8}, "standard_errors": {}, "definitions": {"work_of_separation_J_per_m2": "The energy to part the interface into two relaxed slabs, with the film still strained.", "shortest_distance_across_A": "The shortest distance between an atom of the substrate and one of the film.", "contact_potential_eV": "The film's work function less the substrate's, on the bare faces that join."}, "search": ["the learned potential PET-MAD, with D3's dispersion, relaxed 32 placings of 4 pairs of endings, and has a work of separation of 2.67 J/m² for this one", "TiAl ends, before relaxing and in one cell of its face, in Ti, Al at 2.0 Å", "TbMg ends, before relaxing and in one cell of its face, in Tb, Mg at 1.9 Å", "the potential has no spin, and was given Y in place of Tb"], "other_endings": ["in the same DFT with TiAl ending in Al, Ti at 2.0 Å, which ranks 0.17 J/m² behind: contact potential −1.30 eV and work of separation 2.41 J/m², with a bare work function of 4.20 eV for TiAl and Tb–Al nearest across (its joined cell's furthest atom, of Tb, moved 0.64 Å)", "in the same DFT with TbMg ending in Mg, Tb at 1.9 Å, which ranks 0.42 J/m² behind: contact potential −1.12 eV and work of separation 2.21 J/m², with a bare work function of 3.58 eV for TbMg and Mg–Ti nearest across (its joined cell's furthest atom, of Mg, moved 0.61 Å)"], "bonding": "shortest distance across 2.83 Å (Tb–Ti, the film's atom first); contacts within 1.17 times their covalent radii and 0.7 Å of both atoms' shortest: Tb–Ti 24.0 per nm² at 2.83–3.59 Å", "structure": {"cell_A": [[8.419, 0.0, 0.0], [0.0, 8.419, 0.0], [0.0, 0.0, 40.32]], "symbols": "Al Ti Al Ti Al Ti Al Ti Al Ti Al Ti Al Ti Al Ti Al Ti Al Ti Al Ti Al Ti Al Ti Al Ti Al Ti Al Ti Al Ti Al Ti Al Ti Al Ti Al Ti Al Ti Al Ti Al Ti Al Ti Al Ti Al Ti Mg Tb Mg Tb Mg Tb Mg Tb Mg Tb Mg Tb Mg Tb Mg Tb Mg Tb Mg Tb Mg Tb Mg Tb Mg Tb Mg Tb Mg Tb Mg Tb Mg Tb Mg Tb Mg Tb Mg Tb", "substrate_atoms": 54, "positions_from_the_learned_potential_A": [[1.4, 1.4, 7.1], [8.42, 0.0, 9.02], [1.4, 1.4, 11.06], [8.41, 8.42, 13.05], [1.37, 1.44, 15.06], [0.04, 0.07, 17.25], [1.4, 4.21, 7.1], [8.42, 2.81, 9.02], [1.4, 4.21, 11.06], [8.42, 2.81, 13.08], [1.44, 4.2, 15.1], [8.4, 2.79, 17.02], [1.4, 7.02, 7.1], [8.42, 5.61, 9.02], [1.4, 7.02, 11.06], [8.42, 5.61, 13.08], [1.36, 6.98, 15.06], [0.02, 5.6, 17.02], [4.21, 1.4, 7.1], [2.8, 0.0, 9.02], [4.21, 1.4, 11.06], [2.81, 8.42, 13.12], [4.25, 1.44, 15.07], [2.8, 8.42, 16.74], [4.21, 4.21, 7.1], [2.8, 2.81, 9.02], [4.21, 4.21, 11.06], [2.8, 2.81, 13.05], [4.17, 4.21, 15.1], [2.88, 2.76, 17.25], [4.21, 7.02, 7.1], [2.8, 5.61, 9.02], [4.21, 7.02, 11.06], [2.81, 5.6, 13.05], [4.24, 6.97, 15.06], [2.73, 5.65, 17.25], [7.01, 1.4, 7.1], [5.61, 0.0, 9.02], [7.01, 1.4, 11.06], [5.62, 0.0, 13.05], [7.01, 1.36, 15.1], [5.58, 8.35, 17.25], [7.01, 4.21, 7.1], [5.61, 2.81, 9.02], [7.01, 4.21, 11.06], [5.61, 2.81, 13.08], [7.01, 4.21, 15.08], [5.59, 2.82, 17.02], [7.01, 7.02, 7.1], [5.61, 5.61, 9.02], [7.01, 7.02, 11.06], [5.61, 5.61, 13.08], [7.02, 7.05, 15.1], [5.63, 5.63, 17.02], [1.96, 5.89, 33.22], [2.8, 8.42, 31.25], [1.96, 5.89, 29.31], [2.8, 8.42, 27.42], [1.96, 5.89, 25.51], [2.8, 8.42, 23.7], [1.98, 6.08, 21.68], [2.79, 0.0, 19.51], [3.64, 2.52, 33.22], [4.48, 5.05, 31.25], [3.64, 2.52, 29.31], [4.48, 5.05, 27.42], [3.64, 2.53, 25.51], [4.45, 5.01, 23.57], [3.62, 2.34, 21.68], [4.46, 4.75, 19.73], [7.01, 4.21, 33.22], [7.85, 6.73, 31.25], [7.01, 4.21, 29.31], [7.85, 6.73, 27.42], [7.01, 4.21, 25.51], [7.81, 6.76, 23.56], [7.01, 4.21, 21.79], [7.55, 6.75, 19.73], [0.28, 0.84, 33.22], [1.12, 3.36, 31.25], [0.28, 0.84, 29.31], [1.11, 3.37, 27.42], [0.27, 0.84, 25.51], [1.14, 3.41, 23.57], [0.46, 0.82, 21.68], [1.14, 3.67, 19.73], [5.33, 7.57, 33.22], [6.17, 1.68, 31.25], [5.33, 7.58, 29.31], [6.17, 1.68, 27.42], [5.32, 7.58, 25.51], [6.2, 1.65, 23.57], [5.13, 7.6, 21.67], [6.47, 1.66, 19.73]], "relaxed_positions_A": [[1.4, 1.4, 7.1], [8.42, 0.0, 9.02], [1.4, 1.4, 11.06], [8.4, 8.42, 13.03], [1.37, 1.45, 15.05], [0.05, 0.08, 17.22], [1.4, 4.21, 7.1], [8.42, 2.81, 9.02], [1.4, 4.21, 11.06], [8.42, 2.8, 13.08], [1.44, 4.21, 15.1], [8.41, 2.8, 16.98], [1.4, 7.02, 7.1], [8.42, 5.61, 9.02], [1.4, 7.02, 11.06], [8.42, 5.61, 13.08], [1.36, 6.99, 15.05], [0.0, 5.61, 16.98], [4.21, 1.4, 7.1], [2.8, 0.0, 9.02], [4.21, 1.4, 11.06], [2.8, 8.42, 13.11], [4.25, 1.43, 15.05], [2.8, 8.42, 16.72], [4.21, 4.21, 7.1], [2.8, 2.81, 9.02], [4.21, 4.21, 11.06], [2.81, 2.82, 13.03], [4.17, 4.21, 15.1], [2.88, 2.76, 17.22], [4.21, 7.02, 7.1], [2.8, 5.61, 9.02], [4.21, 7.02, 11.06], [2.8, 5.6, 13.04], [4.24, 6.97, 15.05], [2.72, 5.66, 17.21], [7.01, 1.4, 7.1], [5.61, 0.0, 9.02], [7.01, 1.4, 11.06], [5.62, -0.0, 13.04], [7.01, 1.36, 15.1], [5.56, 8.34, 17.21], [7.01, 4.21, 7.1], [5.61, 2.81, 9.02], [7.01, 4.21, 11.06], [5.61, 2.8, 13.08], [7.01, 4.21, 15.07], [5.61, 2.81, 16.98], [7.01, 7.02, 7.1], [5.61, 5.61, 9.02], [7.01, 7.02, 11.06], [5.61, 5.61, 13.08], [7.02, 7.05, 15.1], [5.62, 5.61, 16.98], [1.96, 5.89, 33.08], [2.8, 8.41, 31.12], [1.96, 5.89, 29.18], [2.8, 8.42, 27.29], [1.96, 5.89, 25.38], [2.8, 8.42, 23.59], [1.96, 6.01, 21.63], [2.8, -0.0, 19.55], [3.64, 2.52, 33.08], [4.48, 5.05, 31.12], [3.64, 2.52, 29.18], [4.48, 5.05, 27.29], [3.64, 2.52, 25.38], [4.46, 5.01, 23.48], [3.64, 2.4, 21.63], [4.44, 4.81, 19.71], [7.01, 4.21, 33.08], [7.85, 6.73, 31.12], [7.01, 4.21, 29.18], [7.85, 6.73, 27.29], [7.01, 4.21, 25.38], [7.81, 6.75, 23.48], [7.01, 4.21, 21.72], [7.61, 6.78, 19.71], [0.28, 0.84, 33.08], [1.12, 3.36, 31.12], [0.28, 0.84, 29.18], [1.12, 3.37, 27.29], [0.27, 0.84, 25.38], [1.13, 3.4, 23.48], [0.39, 0.84, 21.63], [1.16, 3.61, 19.71], [5.33, 7.57, 33.08], [6.17, 1.68, 31.12], [5.33, 7.58, 29.18], [6.17, 1.68, 27.29], [5.32, 7.58, 25.38], [6.2, 1.66, 23.48], [5.2, 7.58, 21.63], [6.41, 1.64, 19.71]], "largest_force_eV_per_A": 0.049}, "run_times": ["structure search with the learned potential PET-MAD and D3 (94 atoms): 170 s on 16 vCPUs (AMD EPYC).", "r²SCAN+rVV10 relaxation of a slab in our DFT code, 7 runs (40 to 94 atoms): 43 to 371 s each on 16 vCPUs (AMD EPYC, Intel Xeon).", "r²SCAN+rVV10 single point of a slab in our DFT code, 7 runs (40 to 94 atoms): 27 to 356 s each on 16 vCPUs (AMD EPYC, Intel Xeon)."]}